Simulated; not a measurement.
{"formula": "SrY2PdO5", "space_group": "P4/mbm", "property": "elastic stiffness", "method": {"name": "r²SCAN, from the stresses under strains of about 1% with the atoms relaxed, at 0 K", "program": "dft", "known_error": "In our tests of r²SCAN on semiconductors and insulators without moments, the bulk modulus was typically 6% from the measured one (167 crystals), and the shear modulus 4%, mostly too high (57)."}, "notes": ["The constants are the independent ones, in Voigt's notation, with x along a and y in the plane of a and b.", "The first three moduli are a polycrystal's, as Hill's means of Reuss's and Voigt's bounds, and they give the sound speeds and the Debye temperature. The hydrostatic bulk modulus is a single crystal's, in the limit of zero pressure. The minimum conductivity is Cahill's estimate of what vibrations alone would carry in the same solid fully disordered, at high temperature, and isn't the crystal's.", "An elastically stable crystal can still have unstable vibrations.", "The remaining notes are on the crystal's structure and ground state.", "In our tests on compounds of Rh, Ir, Pd, Pt or Au with oxygen or a halogen, the gap in r²SCAN was typically 30 to 50% narrower than HSE06's, which may itself be too wide."], "values": {"bulk_modulus_GPa": 144, "shear_modulus_GPa": 51.8, "young_modulus_GPa": 139, "poisson_ratio": 0.34, "elastically_stable": true, "elastic_constants_GPa": {"C11": 216, "C12": 115, "C13": 86.6, "C33": 289, "C44": 29.6, "C66": 86.0}, "density_g_per_cm3": 6.21, "hydrostatic_bulk_modulus_GPa": 143, "bulk_modulus_bounds_GPa": [143, 144], "shear_modulus_bounds_GPa": [45.6, 57.9], "universal_anisotropy_index": 1.4, "bulk_over_shear_modulus": 2.78, "young_moduli_along_x_y_z_GPa": [149, 149, 244], "linear_compressibilities_along_x_y_z_per_TPa": [2.51, 2.51, 1.96], "longitudinal_sound_speed_km_per_s": 5.85, "transverse_sound_speed_km_per_s": 2.89, "mean_sound_speed_km_per_s": 3.24, "debye_temperature_K": 406, "minimum_lattice_thermal_conductivity_W_per_m_K": 1.1}, "structure": {"cell": {"a": 6.458, "c": 5.795}, "sites": [["Sr", "2a", 0, 0, 0], ["Y", "4h", 0.173, 0.673, 0.5], ["Pd", "2d", 0, 0.5, 0], ["O", "2b", 0, 0, 0.5], ["O", "8k", 0.3556, 0.8556, 0.2542]], "relaxed_in": "r²SCAN", "starting_structure": "a calculated one from the Alexandria database"}, "ground_state": {"method": "r²SCAN", "program": "dft", "energy_above_hull_meV_per_atom": 56, "magnetic_order": "none"}, "run_times": {"this_property": ["r²SCAN relaxation in a fixed cell for the elastic constants, 5 runs (18 atoms, 5×5×5 k-mesh): from 7 s (2 steps) to 20 s (5 steps) on 16 vCPUs (AMD EPYC), summing to 70 s."]}}